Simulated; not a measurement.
{"formula": "Y4Ga2O9", "space_group": "Pbcn", "property": "orbital make-up of the electronic states", "method": {"name": "r²SCAN, with Löwdin's projections of the states", "program": "our DFT code", "known_error": "In our tests on 61 crystals, our DFT code and VASP agreed within 0.05 eV on a centre and 1 point on a share nine times in ten, but another choice of orbitals often changes a share by 10 to 60% of itself, and typically moves a centre by 0.1 eV, or by 0.3 for an early metal's d and 0.7 for a metal's p."}, "notes": ["Our DFT code projects the states on free atoms' orbitals, made orthogonal by Löwdin's method, and our own script averages over energy, so counts and shares are approximate.", "A shell's centre is the mean energy of the middle 80% of its filled states, over all its element's atoms, and its marks are the means around their 10% and 90% points. Its count includes its share of the bonds, so a formally empty shell has one too.", "What a shell has below the lowest energy that is counted, as in the 2s bands of N, O and F, is left out, so its count can be short.", "Energies are from the valence-band top, and states are counted down to −12 eV, or −17 for Ga 4s. A shell may have gaps between its marks, so its centre is a mean and needn't be a level. Weight in a distant band can pull a mark far out, and the centre too.", "The shares of the highest filled and the lowest empty state are means over any states that are degenerate with them. Those within 0.3 eV can differ, since a flatter band nearby can outweigh that state.", "The d shell of Y is wide enough to take in part of the neighbours' states, so its weight in the filled states can be too high.", "The remaining notes are on the crystal's structure and ground state.", "The gap in r²SCAN is typically 20 to 30% too narrow, by our tests."], "caution": "Some of these results are doubtful; see the notes after them.", "values": {"filled_shells": {"Y 4d": {"electrons_per_atom": 1.1, "centre_eV": -2.04, "lower_mark_eV": -3.7, "upper_mark_eV": -0.8}, "Ga 4s": {"electrons_per_atom": 0.5, "centre_eV": -5.31, "lower_mark_eV": -9.5, "upper_mark_eV": -4.0}, "Ga 4p": {"electrons_per_atom": 0.8, "centre_eV": -3.17, "lower_mark_eV": -4.2, "upper_mark_eV": -1.7}, "O 2p": {"electrons_per_atom": 5.0, "centre_eV": -1.67, "lower_mark_eV": -3.8, "upper_mark_eV": -0.4}}, "shares_within_0.3_eV_of_the_valence_band_top_percent": {"O 2p": 94, "Y 4d": 3, "the rest": 3}, "shares_within_0.3_eV_of_the_conduction_band_bottom_percent": {"Ga 4s": 20, "Y 4d": 12, "O 2p": 8, "Ga 4p": 3, "the rest": 57}, "shares_of_the_highest_filled_state_percent": {"O 2p": 96, "Y 4d": 3, "the rest": 2}, "shares_of_the_lowest_empty_state_percent": {"Ga 4s": 20, "Y 4d": 11, "O 2p": 6, "Ga 4p": 2, "the rest": 61}}, "structure": {"cell": {"a": 12.75, "b": 5.965, "c": 10.764}, "sites": [["Y", "8d", 0.0226, 0.2451, 0.0772], ["Y", "8d", 0.1231, 0.2466, 0.7126], ["Ga", "8d", 0.2418, 0.4498, 0.4652], ["O", "4c", 0, 0.4551, 0.25], ["O", "8d", 0.0316, 0.0987, 0.8744], ["O", "8d", 0.107, 0.4294, 0.5264], ["O", "8d", 0.1818, 0.0642, 0.1092], ["O", "8d", 0.2451, 0.3008, 0.8655]], "relaxed_in": "r²SCAN", "starting_structure": "a calculated one from the Alexandria database"}, "ground_state": {"method": "r²SCAN", "program": "our DFT code", "energy_above_hull_meV_per_atom": 59, "magnetic_order": "none"}, "notes_on_the_results": {"notes": ["The rest of the states lies in shells that aren't named, such as most elements' outer s, or in no orbital, as between the atoms. At the conduction-band bottom it is so large that the named shells are a poor description. Most metals' empty p shells aren't projected on, so their neighbours' counts and shares take in part of that weight.", "The remaining notes are on the crystal's structure and ground state.", "Another structure of this formula, one from the Materials Project in space group P2_1/c, lies 29 meV per atom below the crystal."]}, "run_times": {"this_property": ["Our DFT code, r²SCAN single point with density of states (60 atoms, 45 k-points, 300-point k-mesh for the density of states): 5.2 min on 16 vCPUs (Intel Xeon)."]}}